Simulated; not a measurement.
{"formula": "BaCu2GeSe4", "space_group": "P3_121", "property": "a calculation that gave no result", "of": {"calculation": "the electrons' response", "settings": {"functional": "hse06"}}, "method": {"name": "the electrons' response in HSE06, for the crystal as relaxed in r²SCAN+rVV10", "program": "dft"}, "notes": ["The remaining notes are on the crystal's structure and ground state.", "r²SCAN+rVV10 puts Cu's and Ag's filled d levels too high, so such a compound's gap is typically 0.6 to 1.1 eV too narrow, and can close."], "structure": {"cell": {"a": 6.493, "c": 16.159}, "sites": [["Ba", "3a", 0.4508, 0, "1/3"], ["Cu", "6c", 0.0752, 0.4289, 0.4217], ["Ge", "3b", 0.2866, 0, "5/6"], ["Se", "6c", 0.0372, 0.5317, 0.0517], ["Se", "6c", 0.1054, 0.7706, 0.4965]], "relaxed_in": "r²SCAN+rVV10", "starting_structure": "a calculated one from the Materials Project"}, "ground_state": {"method": "r²SCAN+rVV10", "program": "dft", "energy_above_hull_meV_per_atom": 10, "magnetic_order": "none"}, "notes_on_the_results": {"notes": ["It was stopped before it finished."]}, "run_times": {"this_calculation": ["HSE06 single point (24 atoms, 36 k-points): 2.1 min on 16 vCPUs (AMD EPYC).", "HSE06 DFPT permittivity and Born charges with their ground state, unfinished (24 atoms, 36 k-points): 10 h on 32 vCPUs (AMD EPYC).", "Together these used 321 vCPU-hours."]}}